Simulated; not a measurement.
{"formula": "W3MoTe8", "space_group": "P-6m2", "property": "band gap under pressure", "method": {"name": "r²SCAN+rVV10, from cells of slightly less and more volume with the shape and atoms relaxed, at 0 K", "program": "dft", "known_error": "In our tests of r²SCAN on nine mostly stiff crystals without moments, the gap's dE/d ln V was on average 1.0 eV from the measured one and its dE/dP 7 meV per GPa, though a soft crystal's error per GPa can be many times that."}, "notes": ["Its molecules, chains or layers are only weakly bound to one another, so the modulus, and any slope per GPa, is rough.", "The slopes leave out spin–orbit coupling, which can change them.", "The remaining notes are on the crystal's structure and ground state.", "Without spin–orbit coupling, a narrow gap in r²SCAN+rVV10 of a compound of Sb, Te, Hg or Tl can be too wide as well as too narrow.", "With spin–orbit coupling a gap in r²SCAN+rVV10 is usually too narrow, so it needn't be nearer the real one than the gap without."], "caution": "Some of these results are doubtful; see the notes after them.", "structure": {"cell": {"a": 3.54, "c": 28.406}, "sites": [["W", "1a", 0, 0, 0], ["W", "2h", "1/3", "2/3", 0.2501], ["Mo", "1b", 0, 0, 0.5], ["Te", "2g", 0, 0, 0.1868], ["Te", "2g", 0, 0, 0.3134], ["Te", "2h", "1/3", "2/3", 0.0633], ["Te", "2h", "1/3", "2/3", 0.4368]], "relaxed_in": "r²SCAN+rVV10", "starting_structure": "a calculated one from the Alexandria database"}, "values": {"gap_slope_with_pressure_meV_per_GPa": null, "gap_slope_with_log_volume_eV": null, "least_direct_gap_slope_with_log_volume_eV": -0.88, "hydrostatic_bulk_modulus_GPa": 33.9}, "ground_state": {"method": "r²SCAN+rVV10", "program": "dft", "energy_above_hull_meV_per_atom": 23, "band_gap_eV": 0.92, "band_gap_with_spin_orbit_eV": 0.7, "magnetic_order": "none"}, "notes_on_the_results": {"notes": ["With 2% less and more volume (steps of 0.02 in ln V), and the shape and atoms relaxed, the pressure changes by +0.75 and −0.60 GPa, which is a bulk modulus of 33.9 GPa. Each 1% of volume changes a by 0.15% and c by 0.70%.", "The r²SCAN+rVV10 gap changes by −48 meV when squeezed and by +1 meV when stretched. Those make no single slope, as the bottom of the conduction bands moves to another k-point when stretched. The squeezed side alone gives a dE/d ln V of 2.42 eV and the stretched side 0.07, and neither counts as a result.", "The least direct gap changes by +17 meV when squeezed and by −18 meV when stretched, so its dE/d ln V is −0.88 eV and its dE/dP is 25.9 meV per GPa.", "A slope of under 1 eV in the volume is within the method's error, so even its sign is unsure."]}, "run_times": {"this_property": ["r²SCAN+rVV10 relaxation in a fixed cell, 5 runs (12 atoms, 242 k-points): from 14 s (1 step) to 27 s (4 steps) on 16 vCPUs (AMD EPYC), summing to 1.7 min.", "r²SCAN+rVV10 single point with band energies, 3 runs (12 atoms, bands at 22 k-points): from 20 s (49 k-points) to 27 s (162 k-points) on 4 vCPUs, summing to 71 s.", "Together these used 32 vCPU-minutes."]}}